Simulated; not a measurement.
{"formula": "La2HfIn9", "space_group": "P4/mmm", "property": "electric field gradients and quadrupole couplings", "method": {"name": "r²SCAN", "program": "dft", "known_error": "In our tests on 74 crystals, 83 quadrupole couplings of various elements lay typically 10% from the measured ones, and within 25% four times in five, though small ones can be far off."}, "notes": ["The gradients are for atoms at rest. Vzz is the tensor's principal value of largest size. A coupling is the size of eQVzz/h, for the isotope's tabulated quadrupole moment Q (Stone, IAEA, INDC(NDS)-0833, 2021). A site's number counts its element's sites in the structure's order.", "Spin–orbit coupling is left out, which can move the gradients at and beside Hf and In. In our tests it moved some heavy elements' by next to nothing, and Bi's in Bi₂Se₃ by over half."], "caution": "Some of these results are doubtful; see the notes after them.", "values": {"sites": {"La": {"Vzz_1e21_V_per_m2": 3.04, "asymmetry": 0.0, "isotope": "139La", "quadrupole_coupling_size_MHz": 15.1, "highest_NQR_line_MHz": 3.24}, "Hf": {"Vzz_1e21_V_per_m2": -10.9, "asymmetry": 0.0, "isotope": "177Hf", "quadrupole_coupling_size_MHz": 890, "highest_NQR_line_MHz": 191}, "In1": {"Vzz_1e21_V_per_m2": 10.5, "asymmetry": 0.0, "Vzz_axis": "along c", "isotope": "115In", "quadrupole_coupling_size_MHz": 195, "highest_NQR_line_MHz": 32.5}, "In2": {"Vzz_1e21_V_per_m2": 9.97, "asymmetry": 0.22, "Vzz_axis": "at right angles to c", "isotope": "115In", "quadrupole_coupling_size_MHz": 186, "highest_NQR_line_MHz": 30.9}, "In3": {"Vzz_1e21_V_per_m2": 11.8, "asymmetry": 0.0, "Vzz_axis": "along c", "isotope": "115In", "quadrupole_coupling_size_MHz": 220, "highest_NQR_line_MHz": 36.7}, "In4": {"Vzz_1e21_V_per_m2": 13.5, "asymmetry": 0.06, "Vzz_axis": "at right angles to c", "isotope": "115In", "quadrupole_coupling_size_MHz": 252, "highest_NQR_line_MHz": 42.0}}}, "structure": {"cell": {"a": 4.684, "c": 13.886}, "sites": [["La", "2g", 0, 0, 0.3236], ["Hf", "1a", 0, 0, 0], ["In", "1c", 0.5, 0.5, 0], ["In", "2e", 0, 0.5, 0.5], ["In", "2h", 0.5, 0.5, 0.33], ["In", "4i", 0, 0.5, 0.1524]], "relaxed_in": "r²SCAN", "starting_structure": "a calculated one, made by putting other elements into a structure from the Materials Project or the Crystallography Open Database and relaxing it with the learned potential PET-OMat"}, "ground_state": {"method": "r²SCAN", "program": "dft", "energy_above_hull_meV_per_atom": 32, "magnetic_order": "none"}, "notes_on_the_results": {"notes": ["By Löwdin's projections, In1's p orbital along the axis of Vzz holds 0.57 electrons, and the two across it 0.74 each on average; In3's p orbital along the axis of Vzz holds 0.54 electrons, and the two across it 0.68 each on average; In4's p orbital along the axis of Vzz holds 0.54 electrons, and the two across it 0.72 each on average. These counts move charge from anions to cations, so they compare only between sites with like neighbours, and to about 0.03 electron. In our tests an imbalance of under 0.2 electron followed the gradient poorly.", "At La and Hf, a coarser mesh of k-points may change the gradient by up to a quarter, or by 0.04 × 10²¹ V/m² where it is small."]}, "run_times": {"this_property": ["r²SCAN single point with electric field gradients (12 atoms, 588 k-points): 15 s on 16 vCPUs (AMD EPYC).", "r²SCAN single point with electric field gradients (12 atoms, 288 k-points): 37 s on 4 vCPUs (AMD EPYC).", "r²SCAN single point (12 atoms, 288 k-points): 55 s on 4 vCPUs (AMD EPYC).", "Together these used 10 vCPU-minutes."]}}